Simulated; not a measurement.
{"formula": "La2AgAu6", "space_group": "P-3m1", "property": "optical response and colour of a metal", "method": {"name": "r²SCAN", "program": "dft", "known_error": "In our tests on 21 metals, its reflectance near 633 nm missed the measured one by 4 percentage points in the median, but by 19 to 28 in copper, TiN and AuAl₂, and in an earlier test by 38 in VN."}, "notes": ["The spectrum is that of independent particles, without local fields or spin–orbit coupling. The free electrons' damping isn't calculated, but taken as 0.1 eV. The transitions between bands are smeared by 0.1 eV, and their lifetimes, which would smooth peaks and dips, are left out.", "A reflectance is a flat surface's at normal incidence, and the colour is that of its mirror reflection in daylight. They and ε are means over polarisations. The film is free-standing and has that mean ε, and the sunlight is AM1.5G. The sphere is far smaller than the wavelength, and a value for a range is a mean over photon energy. The dip is the lowest clear local minimum from 390 to 750 nm, and its place is only rough.", "r²SCAN puts the filled d bands of Au too high, so any transitions from them begin too low, in a true metal by some tenths of an eV. r²SCAN misplaces the f levels of La, so the transitions from or to them are unreliable.", "The lowest plasmon is taken as the first energy at which ε₁ rises through zero with an ε₂ under 2, or under 5 if that zero is sharp. The strongest peak of energy loss can lie far higher. Over 8 eV ε₁ often grazes zero, so the plasmon can be many eV wide, and another zero could have counted. Its energy hasn't been tested against measurement."], "structure": {"cell": {"a": 6.436, "c": 5.587}, "sites": [["La", "2d", "1/3", "2/3", 0.1734], ["Ag", "1a", 0, 0, 0], ["Au", "6i", 0.1841, 0.8159, 0.6789]], "relaxed_in": "r²SCAN", "starting_structure": "a calculated one from the Alexandria database"}, "values": {"unscreened_plasma_energy_of_free_electrons_eV": 4.43, "least_unscreened_plasma_energy_over_polarisations_eV": 3.86, "polarisation_of_plasmon_and_onset": "across c", "lowest_plasmon_eV": 10.41, "interband_onset_eV": null, "reflectance_percent": {"450 nm": 37, "550 nm": 55, "633 nm": 63, "650 nm": 63}, "permittivity_at_633_nm": {"ε1": -8.5, "ε2": 13}, "dip_in_reflectance": {"wavelength_nm": 400, "reflectance_percent": 34}, "interband_ε2": {"0.5 eV": 70, "0.75 eV": 40, "1 eV": 24, "1.25 eV": 24, "1.5 eV": 22, "2 eV": 12, "3 eV": 7.5, "5 eV": 9.0}, "plasmonic_quality_−ε1/ε2_at_633_nm": 0.66, "colour_CIELAB": {"L*": 79, "a*": 0, "b*": 18, "C*": 18}, "sunlight_absorbed_by_an_opaque_piece_percent": 39, "daylight_through_a_10_nm_film_percent": 40, "width_of_hyperbolic_range_eV": 0.0, "absorption_of_a_small_sphere_in_water_um2_per_um3": {"400 to 700 nm": 26, "700 to 1350 nm": 5.9}, "mean_interband_ε2_from_800_to_2500_nm": 33}, "ground_state": {"method": "r²SCAN", "program": "dft", "energy_above_hull_meV_per_atom": 88, "magnetic_order": "none"}, "notes_on_the_results": {"notes": ["The free electrons' plasma energy is 4.43 eV (4.7 across c and 3.9 along c). The plasmon is given for light polarised across c, where the crystal conducts best. That polarisation's ε₁ first rises through zero at 2.81 eV, but with an ε₂ of 6.4 that is too damped to count as a plasmon. The lowest zero that is sharp, or has little loss, is the plasmon at 10.41 eV.", "Up to 8 eV, the mean ε₂ of the transitions between bands has a local peak of 9.9 at 4.0 eV. For light polarised across c, the ε₂ of the transitions between bands is already over 1 at 0.3 eV, the lowest energy that is looked at, so no onset is given. A clear window, in which it stays under 1 just above the plasmon, is looked for only where the plasmon lies under 5 eV.", "At 633 nm, by axis, ε is −11 + 13i across c and −3.4 + 13i along c. Depending on the polarisation, it reflects 68% across c and 52% along c, a contrast of 15 points by the unrounded values.", "Between 0.5 and 5 eV, a small sphere of it in water absorbs with its most prominent peak at 2.63 eV, where its cross-section for each volume is 37 μm² per μm³ and ε is −2.3 + 6.3i for the polarisation that absorbs most. By 5 eV that cross-section has risen further, to 54. The sphere's plasmon needs ε₁ near −3.5 and a small ε₂.", "From 4.47 eV to 4.96 eV, ε₁ is negative for one polarisation and positive for another, and that is the widest of several such stretches. But to count as hyperbolic it has to be larger in size than ε₂ in both, and no such range is 0.05 eV wide. Within that stretch it comes nearest at 4.72 eV, where ε is 0.75 + 7.5i across c and −1.3 + 10i along c."]}, "run_times": {"this_property": ["r²SCAN single point with independent-particle optics (9 atoms, 384 k-points, 162 bands, k·p interpolation between the k-points): 2.3 min on 4 vCPUs (Intel Xeon)."]}}